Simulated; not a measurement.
{"formula": "C22H8F14N2O4", "space_group": "P-1", "property": "electric field gradients and quadrupole couplings", "method": {"name": "r²SCAN+rVV10", "program": "dft", "known_error": "In our tests on 74 crystals, 83 quadrupole couplings of various elements lay typically 10% from the measured ones, and within 25% four times in five, though small ones can be far off."}, "notes": ["The gradients are for atoms at rest. Vzz is the tensor's principal value of largest size. A coupling is the size of eQVzz/h, for the isotope's tabulated quadrupole moment Q (Stone, IAEA, INDC(NDS)-0833, 2021). A site's number counts its element's sites in the structure's order.", "Our tests had no ²H, and no ¹⁴N in a molecule. Where water or a CH₃, NH₃ or NH₄ group turns, a measured coupling is an average, and can be far smaller.", "The remaining notes are on the crystal's structure and ground state.", "In a crystal of molecules, the gap in r²SCAN+rVV10 was typically 35 to 45% narrower than by G₀W₀ in our tests."], "caution": "Some of these results are doubtful; see the notes after them.", "structure": {"cell": {"a": 4.846, "b": 10.01, "c": 11.285, "alpha": 67.96, "beta": 81.28, "gamma": 92.61}, "sites": [["C", "2i", -0.0098, 0.4265, 0.3078], ["C", "2i", 0.0863, 0.6757, 0.1192], ["C", "2i", 0.1105, 0.1876, 0.3212], ["C", "2i", 0.2084, 0.5381, 0.2006], ["C", "2i", 0.2538, 0.2914, 0.475], ["C", "2i", 0.3002, 0.7985, 0.0148], ["C", "2i", 0.2764, 0.0659, 0.374], ["C", "2i", 0.2896, 0.9598, 0.3233], ["C", "2i", 0.4118, 0.1661, 0.5277], ["C", "2i", 0.4215, 0.059, 0.4749], ["C", "2i", 0.4461, 0.8436, 0.3723], ["H", "2i", 0.0913, 0.5292, 0.621], ["H", "2i", 0.1762, 0.603, 0.7356], ["H", "2i", 0.1769, 0.9684, 0.2452], ["H", "2i", 0.4563, 0.7594, 0.334], ["O", "2i", 0.0343, 0.8057, 0.7593], ["O", "2i", 0.2338, 0.3855, 0.5182], ["N", "2i", 0.1265, 0.2977, 0.3694], ["F", "2i", 0.0445, 0.2668, 0.7993], ["F", "2i", 0.1023, 0.3632, 0.9413], ["F", "2i", 0.1613, 0.9077, 0.9525], ["F", "2i", 0.3327, 0.4794, 0.1187], ["F", "2i", 0.4156, 0.5789, 0.2536], ["F", "2i", 0.4428, 0.753, 0.9298], ["F", "2i", 0.4821, 0.848, 0.0711]], "relaxed_in": "r²SCAN+rVV10", "starting_structure": "a measured one from the Crystallography Open Database"}, "values": {"sites": {"C1": {"Vzz_1e21_V_per_m2": 3.48, "asymmetry": 0.71}, "C2": {"Vzz_1e21_V_per_m2": -4.22, "asymmetry": 0.8}, "C3": {"Vzz_1e21_V_per_m2": 3.17, "asymmetry": 0.86}, "C4": {"Vzz_1e21_V_per_m2": -4.47, "asymmetry": 0.77}, "C5": {"Vzz_1e21_V_per_m2": 3.13, "asymmetry": 0.86}, "C6": {"Vzz_1e21_V_per_m2": -3.48, "asymmetry": 0.05}, "C7": {"Vzz_1e21_V_per_m2": 2.41, "asymmetry": 0.53}, "C8": {"Vzz_1e21_V_per_m2": 3.64, "asymmetry": 0.11}, "C9": {"Vzz_1e21_V_per_m2": 2.37, "asymmetry": 0.54}, "C10": {"Vzz_1e21_V_per_m2": 2.81, "asymmetry": 0.06}, "C11": {"Vzz_1e21_V_per_m2": 3.82, "asymmetry": 0.18}, "H1": {"Vzz_1e21_V_per_m2": 2.55, "asymmetry": 0.08, "isotope": "2H", "quadrupole_coupling_size_MHz": 0.176, "highest_NQR_line_MHz": 0.136}, "H2": {"Vzz_1e21_V_per_m2": 2.68, "asymmetry": 0.08, "isotope": "2H", "quadrupole_coupling_size_MHz": 0.185, "highest_NQR_line_MHz": 0.143}, "H3": {"Vzz_1e21_V_per_m2": 2.82, "asymmetry": 0.03, "isotope": "2H", "quadrupole_coupling_size_MHz": 0.195, "highest_NQR_line_MHz": 0.148}, "H4": {"Vzz_1e21_V_per_m2": 2.81, "asymmetry": 0.04, "isotope": "2H", "quadrupole_coupling_size_MHz": 0.194, "highest_NQR_line_MHz": 0.147}, "O1": {"Vzz_1e21_V_per_m2": -15.9, "asymmetry": 0.08, "isotope": "17O", "quadrupole_coupling_size_MHz": 9.83, "highest_NQR_line_MHz": 2.95}, "O2": {"Vzz_1e21_V_per_m2": -16.2, "asymmetry": 0.06, "isotope": "17O", "quadrupole_coupling_size_MHz": 10.0, "highest_NQR_line_MHz": 3.01}, "N": {"Vzz_1e21_V_per_m2": -7.34, "asymmetry": 0.15, "Vzz_axis": "at 90° to its shortest bond (to C)", "isotope": "14N", "quadrupole_coupling_size_MHz": 3.63, "highest_NQR_line_MHz": 2.85}, "F1": {"Vzz_1e21_V_per_m2": 28.3, "asymmetry": 0.09}, "F2": {"Vzz_1e21_V_per_m2": 28.5, "asymmetry": 0.08}, "F3": {"Vzz_1e21_V_per_m2": 27.8, "asymmetry": 0.03}, "F4": {"Vzz_1e21_V_per_m2": 28.1, "asymmetry": 0.09}, "F5": {"Vzz_1e21_V_per_m2": 27.9, "asymmetry": 0.11}, "F6": {"Vzz_1e21_V_per_m2": 27.8, "asymmetry": 0.01}, "F7": {"Vzz_1e21_V_per_m2": 27.5, "asymmetry": 0.03}}}, "ground_state": {"method": "r²SCAN+rVV10", "program": "dft", "energy_above_hull_meV_per_atom": 204, "magnetic_order": "none"}, "notes_on_the_results": {"notes": ["By Löwdin's projections, N's p orbital along the axis of Vzz holds 1.55 electrons, and the two across it 1.19 each on average. These counts move charge from anions to cations, so they compare only between sites with like neighbours, and to about 0.03 electron. In our tests such counts followed large changes of a gradient, but not always those of about 10%.", "Where the asymmetry is near 1, Vzz's sign and axis say little.", "The remaining notes are on the crystal's structure and ground state.", "Its volume ends 9% smaller and its cell's a ends 7% shorter than in the measured structure from which it began. The calculation leaves out thermal and zero-point expansion."]}, "run_times": {"this_property": ["r²SCAN+rVV10 single point with electric field gradients (50 atoms, 84 k-points): 38 s on 16 vCPUs (Intel Xeon).", "r²SCAN+rVV10 single point (50 atoms, 84 k-points): 53 s on 16 vCPUs (Intel Xeon).", "Together these used 24 vCPU-minutes."]}}